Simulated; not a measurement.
{"formula": "CdSiSb2", "space_group": "I-42d", "property": "refractive index and optical absorption", "method": {"name": "r²SCAN+rVV10 by independent particles, moved to HSE06's gap, without excitons, local fields, phonons or spin–orbit coupling", "program": "dft", "known_error": "In our tests on 54 crystals with direct gaps over 1.2 eV, it missed the refractive index measured below the gap by 3% on average, while Abbe numbers were about a quarter too high, and absorption near the edge was often only half the measured."}, "notes": ["If p, d or f levels of Sb form a band edge, spin–orbit coupling mixes them, which can shrink the spread between polarisations.", "The remaining notes are on the crystal's structure and ground state.", "Without spin–orbit coupling, a narrow gap in r²SCAN+rVV10 of a compound of Sb, Te, Hg or Tl can be too wide as well as too narrow.", "With spin–orbit coupling a gap in r²SCAN+rVV10 is usually too narrow, so it needn't be nearer the real one than the gap without."], "caution": "Some of these results are doubtful; see the notes after them.", "values": {"refractive_index_at_long_wavelengths": 3.69, "electronic_permittivity": 13.6, "refractive_index_at_589_nm": 4.71, "refractive_index_at_589_nm_by_polarisation": {"across c": 4.98, "along c": 4.16}, "birefringence_at_long_wavelengths": 0.026, "birefringence_at_589_nm": 0.82, "abbe_number": null, "onset_of_direct_absorption_at_1_per_μm_eV": 1.17, "onset_above_band_gap_eV": 0.22, "onset_of_direct_absorption_at_10_per_μm_eV": 1.83, "direct_absorption_at_589_nm_per_μm": 36, "efficiency_of_an_ideal_solar_cell_0.5_μm_thick_by_direct_absorption_percent": 25.4}, "structure": {"cell": {"a": 6.318, "c": 11.984}, "sites": [["Cd", "4a", 0, 0, 0], ["Si", "4b", 0, 0, 0.5], ["Sb", "8d", 0.2788, 0.25, 0.125]], "relaxed_in": "r²SCAN+rVV10", "starting_structure": "a calculated one from the Alexandria database"}, "ground_state": {"method": "r²SCAN+rVV10", "program": "dft", "energy_above_hull_meV_per_atom": 79, "magnetic_order": "none"}, "notes_on_the_results": {"notes": ["Every transition is moved up by 0.29 eV, which makes the least direct gap 0.94 eV, as in HSE06. That is also its band gap.", "The transition across r²SCAN+rVV10's least direct gap, at Γ, is allowed: its Kane energy 2|p|²/m is 5.03 eV, as a mean over polarisations (0.00 across c and 15 along c).", "Some polarisation reaches 1 per μm at 1.04 eV, and at 1.23 eV all of them do, a spread of 0.20 eV. By axis, it is first reached at 1.23 eV across c and 1.04 eV along c.", "Up to 8 eV, the mean ε₂, smoothed, has peaks of 16 at 2.2 eV and 20 at 3.4 eV.", "Light of 589 nm lies above the direct gap, so the index there is the real part of a complex one, which we haven't tested and which can change fast with the wavelength. The mean index doesn't rise from 656 nm to 486, where it is 5.19 and 3.98, so it has no Abbe number.", "Sunlight (AM1.5G) offers 51.3 mA/cm² above the band gap of 0.94 eV, of which a film 500 nm thick on a mirror, with no reflection at its front, absorbs 42.3. With only the radiative loss of a perfect absorber with that gap, a film's efficiency would be 25.4%.", "Spin–orbit coupling, which is left out, narrows the least direct gap by 0.16 eV, and may move the onsets by as much.", "The onsets share the error of HSE06's gap. In our tests on 27 semiconductors to which it gave under 1 eV, HSE06 missed the measured gap by 0.2 eV on average."]}, "run_times": {"this_property": ["HSE06 single point with band energies (8 atoms, 75 k-points, bands at 2 k-points): 34 s on 16 vCPUs (AMD EPYC).", "r²SCAN+rVV10 single point with independent-particle optics, 2 runs (8 atoms, 147 k-points): 33 s (1 k-point for the optics, 14 empty bands) and 2.6 min (43 empty bands) on 4 vCPUs (AMD EPYC).", "Together these used 22 vCPU-minutes."]}}